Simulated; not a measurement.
{"formula": "CaCrOTe2", "space_group": "C2/m", "property": "orbital make-up of the electronic states", "method": {"name": "r²SCAN, with Löwdin's projections of the states", "program": "our DFT code", "known_error": "In our tests on 61 crystals, our DFT code and VASP agreed within 0.05 eV on a centre and 1 point on a share nine times in ten, but another choice of orbitals often changes a share by 10 to 60% of itself, and typically moves a centre by 0.1 eV, or by 0.3 for an early metal's d and 0.7 for a metal's p."}, "notes": ["Our DFT code projects the states on free atoms' orbitals, made orthogonal by Löwdin's method, and our own script averages over energy, so counts and shares are approximate.", "A shell's centre is the mean energy of the middle 80% of its filled states, over all its element's atoms, and its marks are the means around their 10% and 90% points. Its count includes its share of the bonds, so a formally empty shell has one too.", "What a shell has below the lowest energy that is counted, as in the 2s bands of N, O and F, is left out, so its count can be short.", "Energies are from the Fermi level, and states are counted down to −12 eV, or −17 for Te 5s. A shell may have gaps between its marks, so its centre is a mean and needn't be a level. Weight in a distant band can pull a mark far out, and the centre too.", "Densities of states are of both spins, and are converged to about 5%, except beside narrow peaks and in dips. Those at the Fermi level are averaged over about 0.1 eV, so beside a steep edge they take in its tail.", "The rest of the states lies in shells that aren't named, such as most elements' outer s, or in no orbital, as between the atoms. Most metals' empty p shells aren't projected on, so their neighbours' counts and shares take in part of that weight.", "The empty d shell of Ca is projected on for the shares, and not for the counts.", "The d shell of Ca is wide enough to take in part of the neighbours' states, so its weight at the Fermi level can be too high.", "These states are calculated without spin–orbit coupling, which would split Te 5p.", "The remaining notes are on the crystal's structure and ground state.", "r²SCAN can give a metal moments that are too large, or that the real one lacks, and can choose the wrong order."], "values": {"filled_shells": {"Cr 3d": {"electrons_per_atom": 4.7, "centre_eV": -2.03, "lower_mark_eV": -4.0, "upper_mark_eV": -0.4}, "O 2p": {"electrons_per_atom": 5.3, "centre_eV": -2.87, "lower_mark_eV": -4.2, "upper_mark_eV": -1.0}, "Te 5s": {"electrons_per_atom": 1.8, "centre_eV": -10.89, "lower_mark_eV": -11.8, "upper_mark_eV": -8.7}, "Te 5p": {"electrons_per_atom": 4.5, "centre_eV": -2.44, "lower_mark_eV": -4.5, "upper_mark_eV": -0.6}}, "states_at_the_fermi_level_per_eV_per_atom": 0.34, "mean_states_per_eV_per_atom_in_ranges_from_the_fermi_level": {"−1.5 to 0 eV": 0.74, "−0.3 to 0 eV": 0.67, "0 to 0.3 eV": 0.29, "0 to 1.5 eV": 0.2}, "shares_at_the_fermi_level_percent": {"Te 5p": 57, "Cr 3d": 27, "O 2p": 10, "Ca 3d": 2, "Te 5s": 1, "the rest": 3}, "states_at_the_fermi_level_per_eV_per_atom_of_its_element": {"Ca 3d": 0.039, "Cr 3d": 0.46, "O 2p": 0.16, "Te 5s": 0.008, "Te 5p": 0.48}}, "structure": {"cell": {"a": 12.191, "b": 3.821, "c": 9.328, "beta": 92.49}, "sites": [["Ca", "4i", 0.2154, 0, 0.3578], ["Cr", "2a", 0, 0, 0], ["Cr", "2d", 0, 0.5, 0.5], ["O", "4i", 0.3457, 0, 0.5421], ["Te", "4i", 0.0564, 0, 0.7147], ["Te", "4i", 0.3499, 0, 0.9348]], "relaxed_in": "r²SCAN", "starting_structure": "a calculated one, made by putting other elements into a structure from the Materials Project or the Crystallography Open Database and relaxing it with the learned potential PET-OMat"}, "ground_state": {"method": "r²SCAN", "program": "our DFT code", "energy_above_hull_meV_per_atom": 204, "magnetic_order": "antiferromagnetic"}, "notes_on_the_results": {"notes": ["Within 1.5 eV of the Fermi level the density of states, per eV and atom and averaged over about 0.1 eV, is highest (0.98) at −0.25 eV. Within 1.5 eV of the Fermi level it is lowest (0.13) at +1.30 eV."]}, "run_times": {"this_property": ["Our DFT code, r²SCAN single point with density of states, 2 runs (20 atoms, 108 k-points, 714-point k-mesh for the density of states, spin-polarised): 85 s to 1.8 min each on 16 vCPUs (AMD EPYC).", "Of these, the runs added for the analysis of the shells (methods run: r²SCAN) used 28 vCPU-minutes.", "Of these, the runs added for the analysis of the Fermi level (methods run: r²SCAN) used 23 vCPU-minutes.", "A calculation may also rest on runs that weren't added for it."]}}